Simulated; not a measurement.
{"formula": "Y2Pt9Sb", "space_group": "P4/mmm", "property": "optical response and colour of a metal", "method": {"name": "r²SCAN", "program": "dft", "known_error": "In our tests on 21 metals, its reflectance near 633 nm missed the measured one by 4 percentage points in the median, but by 19 to 28 in copper, TiN and AuAl₂, and in an earlier test by 38 in VN."}, "notes": ["The spectrum is that of independent particles, without local fields or spin–orbit coupling. The free electrons' damping isn't calculated, but taken as 0.1 eV. The transitions between bands are smeared by 0.1 eV, and their lifetimes, which would smooth peaks and dips, are left out.", "A reflectance is a flat surface's at normal incidence, and the colour is that of its mirror reflection in daylight. They and ε are means over polarisations. The film is free-standing and has that mean ε, and the sunlight is AM1.5G. The sphere is far smaller than the wavelength, and a value for a range is a mean over photon energy. The dip is the lowest clear local minimum from 390 to 750 nm, and its place is only rough.", "The lowest plasmon is taken as the first energy at which ε₁ rises through zero with an ε₂ under 2, or under 5 if that zero is sharp. The strongest peak of energy loss can lie far higher. Over 8 eV ε₁ often grazes zero, so the plasmon can be many eV wide, and another zero could have counted. Its energy hasn't been tested against measurement."], "structure": {"cell": {"a": 4.083, "c": 12.221}, "sites": [["Y", "2g", 0, 0, 0.3343], ["Pt", "1c", 0.5, 0.5, 0], ["Pt", "2e", 0, 0.5, 0.5], ["Pt", "2h", 0.5, 0.5, 0.3291], ["Pt", "4i", 0, 0.5, 0.1616], ["Sb", "1a", 0, 0, 0]], "relaxed_in": "r²SCAN", "starting_structure": "a calculated one from the Alexandria database"}, "values": {"unscreened_plasma_energy_of_free_electrons_eV": 3.06, "least_unscreened_plasma_energy_over_polarisations_eV": 2.93, "polarisation_of_plasmon_and_onset": "none, as they are those of the mean ε", "lowest_plasmon_eV": 13.03, "interband_onset_eV": null, "reflectance_percent": {"450 nm": 60, "550 nm": 55, "633 nm": 52, "650 nm": 51}, "permittivity_at_633_nm": {"ε1": 14, "ε2": 24}, "dip_in_reflectance": {"wavelength_nm": 660, "reflectance_percent": 51}, "interband_ε2": {"0.5 eV": 34, "0.75 eV": 34, "1 eV": 34, "1.25 eV": 29, "1.5 eV": 28, "2 eV": 25, "3 eV": 19, "5 eV": 9.7}, "colour_CIELAB": {"L*": 79, "a*": 0, "b*": -4, "C*": 4}, "sunlight_absorbed_by_an_opaque_piece_percent": 44, "daylight_through_a_10_nm_film_percent": 15, "width_of_hyperbolic_range_eV": 0.0, "absorption_of_a_small_sphere_in_water_um2_per_um3": {"400 to 700 nm": 9.3, "700 to 1350 nm": 3.9}, "mean_interband_ε2_from_800_to_2500_nm": 32}, "ground_state": {"method": "r²SCAN", "program": "dft", "energy_above_hull_meV_per_atom": 47, "magnetic_order": "none"}, "notes_on_the_results": {"notes": ["The free electrons' plasma energy is 3.06 eV (3.1 across c and 2.9 along c). The mean ε₁ first rises through zero at 0.47 eV, but with an ε₂ of 43 that is too damped to count as a plasmon. The lowest zero that is sharp, or has little loss, is the plasmon at 13.03 eV.", "Up to 8 eV, the mean ε₂ of the transitions between bands has a local peak of 31 at 2.5 eV. It is already over 1 at 0.3 eV, the lowest energy that is looked at, so no onset is given. A clear window, in which it stays under 1 just above the plasmon, is looked for only where the plasmon lies under 5 eV.", "The absorption of a small sphere of it in water has no strong, clear peak between 0.5 and 5 eV, but rises to 48 μm² per μm³ by 5 eV. The sphere's plasmon needs ε₁ near −3.5 and a small ε₂.", "From 4.88 eV to 5.24 eV, ε₁ is negative for one polarisation and positive for another, and that is the widest of several such stretches. But to count as hyperbolic it has to be larger in size than ε₂ in both, and no such range is 0.05 eV wide. Within that stretch it comes nearest at 5.11 eV, where ε is −0.92 + 11i across c and 0.82 + 9.6i along c."]}, "run_times": {"this_property": ["r²SCAN single point with independent-particle optics (12 atoms, 288 k-points, 217 bands, k·p interpolation between the k-points): 4.7 min on 4 vCPUs (Intel Xeon)."]}}